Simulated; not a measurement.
{"formula": "AuHfN", "space_group": "I4/mmm", "property": "band gap", "method": {"name": "HSE06, without phonons or spin–orbit coupling, but for the values that name the coupling", "program": "dft", "known_error": "In our tests HSE06 closed several narrow gaps, of up to 0.3 eV, and an optical one of 0.75 eV. A zero can also be false where the real crystal has a lower symmetry."}, "notes": ["The calculation keeps the crystal's symmetry, so it could miss a gap that needs orbitals or charges to order, or atoms to pair."], "structure": {"cell": {"a": 3.866, "c": 12.982}, "sites": [["Au", "4c", 0, 0.5, 0], ["Hf", "4e", 0, 0, 0.1829], ["N", "4d", 0, 0.5, 0.25]], "relaxed_in": "r²SCAN", "starting_structure": "a calculated one from the Alexandria database"}, "values": {"band_gap_eV": 0.0, "band_gap_with_spin_orbit_eV": 0.0}, "ground_state": {"method": "r²SCAN", "program": "dft", "energy_above_hull_meV_per_atom": 56, "band_gap_eV": 0.0, "band_gap_with_spin_orbit_eV": 0.0, "magnetic_order": "none"}, "notes_on_the_results": {"notes": ["When HSE06 is made self-consistent with spin–orbit coupling, there is still no gap."]}, "run_times": {"this_property": ["HSE06 single point with band energies (6 atoms, 147 k-points, bands at 8 k-points): 10 s on 16 vCPUs (AMD EPYC).", "r²SCAN+SOC single point with band energies (6 atoms, 288 k-points, with a search for the band edges over many further k-points): 14 s on 16 vCPUs (AMD EPYC).", "HSE06+SOC single point with band energies (6 atoms, 147 k-points, bands at 5 k-points): 93 s on 16 vCPUs (AMD EPYC).", "Together these used 31 vCPU-minutes."]}}